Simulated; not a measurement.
{"material": "amorphous SiO₂/largely crystalline HfO₂ with an oxide layer of 50% Rb and 50% Tb", "family": "dipole layers between amorphous silica and largely crystalline hafnia", "design": {"dopant": "Rb", "codopant": "Tb", "share": 50}, "added_cations_1e14_per_cm2": {"Rb": 3.63, "Tb": 3.63}, "method": "Learned potentials made this structure. NEP89 quenched the two films, and PET-MAD relaxed them, and then, with every mass set to 25 u, melted the middle of the stack at 5000 K, held it at 3200 K for 4.5 ps, cooled it to 1400 K in 9 ps and then to 100 K, and relaxed it. r²SCAN in our DFT code at 500 eV (PAW, Γ point, dipole correction) then relaxed it for up to 12 steps, towards 0.12 eV/Å. Atoms tagged 0 stayed where the potentials put them, and those tagged 2 moved as one body. The undoped stacks' and crystalline oxides' values were calculated beforehand in our DFT code, with the same PAW files. A threshold shift is the vacuum step of a blank, which is the same stack with a layer of HfO₂, less this stack's. The learned potential is poor for open 4f shells, so it melted Y in place of Tb, and only the DFT relaxation tells the two apart. There Tb is trivalent, with its 4f electrons held in the core, so their levels are left out of the gap.", "check_against_measurements": "This method missed its check: for six elements, differences between mean shifts were 0.32 V off, where 0.25 was allowed and predicting no change gives 0.44. That supports a large change's direction, and not its size. The other quantities are unchecked. No measured shift was compared for Rb. No measured shift was compared for Tb.", "limits": "There is no silicon channel, gate metal or fixed charge, and the layer was put at the interface by hand. The potentials have no explicit long-range electrostatics. PET-MAD's energies favour large dipoles more than r²SCAN's do, so it probably exaggerates differences between layers. The slab's free faces can set its gap. The melt's height is fixed by an assumed volume for each oxide, which the added thickness mostly repeats.", "note": "This is one small glass. Its step scatters from glass to glass by 0.6 to 1.2 V, depending on the layer, so only the mean of many is a prediction. A state's shares are as our DFT code divides it among the atoms, and another division would give other shares.", "caution": "Some of these results are doubtful; see the notes after them.", "zero_of_the_shifts": "The blank only adds HfO₂ to HfO₂, which should shift nothing, yet its vacuum step lies 0.26 ± 0.05 V from that of the stack with no layer, for an unknown cause. So the zero of these shifts is unsure by about that much, and those from the blank were mostly more negative than the measured ones.", "threshold_shift_of_all_cells_V": {"mean": -1.155, "standard_error": 0.095, "cells": 125, "mean_from_the_stack_with_no_layer": -0.887}, "r2SCAN": {"vacuum_step_hafnia_less_silica_eV": -1.878, "slab_gap_eV": 3.174, "highest_filled_state_shares": {"O": 0.94, "Si": 0.04, "Hf": 0.0, "Tb": 0.01, "Rb": 0.02}, "lowest_empty_state_shares": {"O": 0.39, "Si": 0.0, "Hf": 0.61, "Tb": 0.0, "Rb": 0.0}, "threshold_shift_V": 1.111, "largest_force_left_eV_per_angstrom": 0.105, "dopants": {"Rb": {"effective_coordination_number": 5.43, "oxygen_bond_angstrom": 3.012, "share_of_its_oxygens_on_Si": 0.76, "share_of_its_oxygens_on_Hf": 0.24}, "Tb": {"effective_coordination_number": 5.45, "oxygen_bond_angstrom": 2.292, "share_of_its_oxygens_on_Si": 0.56, "share_of_its_oxygens_on_Hf": 0.44}}, "Si_O_Si_bridges": 43, "oxygens_on_one_Si": 10, "O_O_bonds": 0}, "structure_from_the_learned_potentials": {"cell_angstrom": [10.5, 10.5, 30.0], "elements": "O Si Si O O Si Si O O Si O O O O O O Si Si O O O O O Si O O O O O Si O O Si Si Si O O O O O Si O Si O O Si O Si O O O O O O Si Si Si O Si O Si O O O O O Si Si Si O O O O O Hf O O O O O Hf O Hf O Hf O O O O Hf O O O O O Hf O Hf Hf O Hf O O Hf Hf O O O O Hf O O Hf O O Hf Hf O Hf Hf O Hf Hf O O O Hf O O O O Hf O Hf O O Hf Hf O O O O O O Tb O Rb O O Tb Rb O O O Rb Rb O O Tb Tb", "tags": "1000100101101101111100110000111110100111001011001001100111001011001001112222122121212212112222211222212112121122122112121111112121122112221111111111111111111111", "positions_angstrom": [[2.567, 6.033, 10.979], [0.858, 0.258, 6.868], [0.683, 7.931, 6.52], [0.767, 7.976, 8.15], [7.386, 5.536, 14.926], [5.648, 7.048, 6.775], [1.409, 3.101, 6.933], [3.501, 1.005, 10.044], [6.904, 7.275, 5.723], [1.394, 1.976, 12.669], [6.738, 7.742, 13.572], [8.52, 2.298, 8.396], [1.911, 3.167, 13.576], [6.219, 10.338, 14.123], [2.857, 6.079, 8.24], [8.484, 0.032, 11.877], [9.418, 9.314, 11.433], [6.128, 1.427, 13.749], [8.596, 7.987, 11.163], [1.953, 8.395, 10.197], [10.346, 3.455, 6.675], [1.143, 9.414, 5.986], [10.236, 1.832, 12.85], [5.834, 8.768, 14.512], [4.306, 6.373, 6.119], [8.108, 4.556, 7.174], [7.948, 8.412, 7.807], [8.141, 2.042, 5.922], [4.255, 8.511, 14.489], [7.521, 2.526, 9.681], [8.005, 5.765, 12.312], [0.035, 8.986, 12.552], [5.298, 8.294, 10.599], [8.178, 8.204, 6.186], [4.778, 1.824, 10.758], [1.36, 10.481, 8.391], [1.685, 6.778, 5.992], [1.444, 2.382, 11.04], [6.32, 9.32, 9.799], [1.362, 8.039, 14.401], [8.206, 0.493, 6.476], [6.148, 6.028, 7.923], [7.835, 6.545, 13.768], [6.993, 0.261, 7.571], [7.65, 1.944, 13.391], [10.347, 8.477, 14.141], [1.627, 2.932, 8.52], [8.802, 3.104, 6.999], [10.129, 9.71, 10.047], [5.395, 8.51, 7.504], [6.852, 3.969, 9.425], [6.193, 1.624, 9.973], [4.258, 7.666, 9.559], [9.749, 0.4, 6.99], [2.838, 5.842, 6.646], [2.537, 2.413, 9.865], [7.754, 6.653, 10.96], [4.604, 9.005, 11.814], [6.639, 9.308, 8.239], [1.596, 1.596, 6.3], [8.768, 1.576, 12.283], [2.412, 4.269, 6.36], [3.932, 3.242, 10.382], [5.164, 1.726, 12.381], [9.667, 7.594, 5.997], [8.064, 9.692, 5.481], [2.846, 6.921, 9.719], [0.899, 9.18, 9.241], [7.376, 5.182, 8.491], [8.298, 6.001, 9.564], [8.494, 2.497, 10.967], [6.187, 6.949, 10.936], [4.559, 6.532, 22.707], [4.229, 8.282, 24.518], [3.08, 10.032, 24.092], [7.038, 4.782, 24.472], [8.451, 8.352, 20.652], [9.482, 8.285, 24.515], [7.08, 10.035, 22.513], [3.666, 3.016, 18.72], [0.416, 1.282, 22.986], [0.849, 6.535, 18.721], [5.673, 4.781, 22.994], [0.619, 10.057, 18.852], [3.083, 3.032, 24.09], [1.785, 4.787, 24.468], [8.424, 1.204, 20.61], [7.086, 6.526, 22.51], [0.8, 2.97, 18.674], [7.314, 10.026, 20.371], [4.556, 3.032, 22.699], [4.555, 10.035, 22.708], [9.808, 6.536, 22.702], [1.784, 1.282, 24.458], [9.481, 4.787, 24.519], [1.988, 10.049, 20.336], [3.188, 8.289, 20.568], [8.336, 6.532, 24.095], [5.671, 1.284, 22.997], [9.479, 1.278, 24.514], [8.335, 3.033, 24.1], [8.854, 6.191, 19.462], [1.831, 3.036, 22.506], [2.056, 3.061, 20.321], [4.786, 4.739, 18.942], [7.086, 3.033, 22.514], [3.181, 1.291, 20.588], [9.807, 3.036, 22.71], [0.67, 1.326, 20.804], [9.801, 1.345, 19.058], [9.801, 10.032, 22.697], [7.04, 8.282, 24.464], [10.12, 4.767, 18.726], [1.831, 10.029, 22.505], [1.835, 6.532, 22.506], [7.242, 2.867, 20.417], [7.257, 6.714, 20.445], [4.225, 1.287, 24.518], [4.656, 8.374, 19.206], [3.083, 6.531, 24.093], [3.254, 4.764, 20.516], [4.644, 1.222, 19.212], [2.108, 6.48, 20.334], [8.918, 3.37, 19.579], [0.71, 4.769, 20.765], [9.097, 7.956, 17.329], [0.422, 4.786, 22.991], [5.881, 4.834, 17.3], [1.788, 8.284, 24.462], [9.31, 7.185, 14.105], [0.707, 8.248, 20.822], [8.334, 10.032, 24.094], [7.037, 1.286, 24.473], [9.892, 8.26, 19.137], [5.87, 8.346, 20.887], [4.228, 4.778, 24.513], [0.42, 8.286, 22.987], [5.669, 8.283, 22.994], [8.941, 4.71, 17.141], [5.868, 1.25, 20.874], [6.179, 4.781, 20.582], [8.68, 10.008, 18.823], [5.841, 2.256, 15.11], [6.564, 8.53, 16.002], [8.287, 9.893, 16.563], [3.459, 10.056, 18.729], [2.709, 6.608, 16.072], [8.781, 1.587, 17.27], [5.951, 10.057, 18.857], [2.697, 9.018, 12.813], [0.353, 5.051, 12.156], [3.719, 6.529, 18.75], [9.729, 9.654, 15.037], [2.097, 0.551, 12.98], [2.043, 1.477, 15.825], [4.324, 4.796, 12.668], [6.233, 2.593, 18.693], [6.258, 7.063, 18.761], [7.268, 3.215, 16.573], [7.495, 6.505, 16.911]]}, "structure_after_r2SCAN": {"cell_angstrom": [10.5, 10.5, 30.0], "elements": "O Si Si O O Si Si O O Si O O O O O O Si Si O O O O O Si O O O O O Si O O Si Si Si O O O O O Si O Si O O Si O Si O O O O O O Si Si Si O Si O Si O O O O O Si Si Si O O O O O Hf O O O O O Hf O Hf O Hf O O O O Hf O O O O O Hf O Hf Hf O Hf O O Hf Hf O O O O Hf O O Hf O O Hf Hf O Hf Hf O Hf Hf O O O Hf O O O O Hf O Hf O O Hf Hf O O O O O O Tb O Rb O O Tb Rb O O O Rb Rb O O Tb Tb", "tags": "1000100101101101111100110000111110100111001011001001100111001011001001112222122121212212112222211222212112121122122112121111112121122112221111111111111111111111", "positions_angstrom": [[2.58, 6.055, 10.986], [0.858, 0.258, 6.868], [0.683, 7.931, 6.52], [0.767, 7.976, 8.15], [7.009, 5.489, 14.694], [5.648, 7.048, 6.775], [1.409, 3.101, 6.933], [3.455, 0.962, 9.917], [6.904, 7.275, 5.723], [1.326, 1.968, 12.634], [6.59, 7.743, 13.391], [8.52, 2.298, 8.396], [1.85, 3.175, 13.503], [6.009, 10.281, 14.04], [2.857, 6.079, 8.24], [8.453, 0.031, 11.84], [9.342, 9.298, 11.364], [5.944, 1.359, 13.592], [8.436, 8.047, 11.05], [1.9, 8.382, 10.233], [10.346, 3.455, 6.675], [1.143, 9.414, 5.986], [10.147, 1.878, 12.857], [5.559, 8.682, 14.286], [4.306, 6.373, 6.119], [8.108, 4.556, 7.174], [7.948, 8.412, 7.807], [8.141, 2.042, 5.922], [4.004, 8.332, 14.269], [7.495, 2.516, 9.653], [7.931, 5.769, 12.202], [-0.09, 8.836, 12.477], [5.235, 8.318, 10.561], [8.178, 8.204, 6.186], [4.735, 1.777, 10.604], [1.36, 10.481, 8.391], [1.685, 6.778, 5.992], [1.395, 2.324, 10.995], [6.28, 9.342, 9.791], [1.158, 8.039, 14.424], [8.206, 0.493, 6.476], [6.148, 6.028, 7.923], [7.644, 6.516, 13.649], [6.993, 0.261, 7.571], [7.515, 1.842, 13.381], [10.146, 8.426, 14.093], [1.627, 2.932, 8.52], [8.802, 3.104, 6.999], [10.107, 9.707, 10.016], [5.395, 8.51, 7.504], [6.852, 3.969, 9.425], [6.157, 1.612, 9.841], [4.178, 7.755, 9.5], [9.749, 0.4, 6.99], [2.838, 5.842, 6.646], [2.497, 2.366, 9.828], [7.669, 6.675, 10.876], [4.538, 9.016, 11.785], [6.639, 9.308, 8.239], [1.596, 1.596, 6.3], [8.686, 1.564, 12.291], [2.412, 4.269, 6.36], [3.888, 3.203, 10.305], [5.082, 1.632, 12.204], [9.667, 7.594, 5.997], [8.064, 9.692, 5.481], [2.828, 6.925, 9.704], [0.899, 9.18, 9.241], [7.376, 5.182, 8.491], [8.306, 6.01, 9.531], [8.404, 2.5, 10.986], [6.095, 6.93, 10.814], [3.943, 6.612, 22.334], [3.612, 8.362, 24.145], [2.464, 10.112, 23.72], [6.421, 4.862, 24.099], [7.841, 8.414, 20.283], [8.866, 8.365, 24.143], [6.464, 10.116, 22.14], [3.082, 3.115, 18.378], [-0.2, 1.362, 22.613], [0.241, 6.617, 18.421], [5.057, 4.862, 22.621], [0.027, 10.154, 18.488], [2.467, 3.112, 23.717], [1.169, 4.868, 24.096], [7.805, 1.28, 20.256], [6.47, 6.606, 22.138], [0.228, 3.04, 18.35], [6.7, 10.098, 19.994], [3.94, 3.112, 22.326], [3.938, 10.115, 22.335], [9.191, 6.616, 22.33], [1.168, 1.362, 24.086], [8.865, 4.868, 24.146], [1.397, 10.134, 19.965], [2.595, 8.369, 20.179], [7.72, 6.613, 23.723], [5.055, 1.364, 22.624], [8.863, 1.358, 24.141], [7.718, 3.113, 23.728], [8.179, 6.252, 19.006], [1.215, 3.116, 22.133], [1.487, 3.14, 19.97], [4.206, 4.83, 18.583], [6.47, 3.113, 22.141], [2.589, 1.369, 20.223], [9.191, 3.116, 22.337], [0.073, 1.398, 20.454], [9.207, 1.426, 18.736], [9.184, 10.112, 22.324], [6.424, 8.362, 24.091], [9.572, 4.836, 18.409], [1.215, 10.11, 22.132], [1.219, 6.612, 22.133], [6.633, 2.939, 20.045], [6.64, 6.797, 20.08], [3.609, 1.367, 24.145], [4.037, 8.449, 18.796], [2.467, 6.611, 23.721], [2.664, 4.848, 20.184], [4.049, 1.302, 18.829], [1.528, 6.56, 19.975], [8.304, 3.449, 19.206], [0.11, 4.844, 20.426], [8.639, 8.059, 16.979], [-0.194, 4.866, 22.618], [5.356, 4.89, 16.99], [1.171, 8.364, 24.09], [9.092, 7.141, 14.103], [0.119, 8.354, 20.47], [7.718, 10.112, 23.722], [6.421, 1.367, 24.1], [9.314, 8.354, 18.796], [5.25, 8.421, 20.509], [3.611, 4.858, 24.14], [-0.196, 8.366, 22.615], [5.053, 8.364, 22.621], [8.527, 4.755, 16.78], [5.251, 1.328, 20.505], [5.574, 4.855, 20.228], [8.075, 10.088, 18.471], [5.5, 2.251, 14.843], [6.175, 8.466, 15.804], [7.83, 9.972, 16.16], [2.838, 10.149, 18.353], [2.432, 6.003, 15.481], [8.314, 1.646, 16.914], [5.333, 10.128, 18.488], [2.496, 8.929, 12.684], [0.226, 4.929, 11.78], [3.101, 6.582, 18.364], [9.495, 9.694, 14.831], [1.933, 0.497, 12.921], [1.118, 0.958, 15.703], [4.397, 4.732, 12.585], [5.658, 2.628, 18.327], [5.63, 7.13, 18.414], [6.834, 3.298, 16.258], [7.043, 6.546, 16.705]]}, "notes_on_the_results": {"known_limit": "Where our DFT code holds a lanthanide's 4f shell in the core, it uses pslibrary's PAW files with an added f projector. That projector was set by agreement with VASP, so a repeat in VASP isn't wholly independent. "}, "run_times": ["melt and quench of 2 cells with the learned potential PET-MAD, 64 runs (160 atoms): 2,003 to 4,885 s each on 4 vCPUs (AMD EPYC, Intel Xeon).", "r²SCAN relaxation in our DFT code, 125 runs (160 atoms): 117 to 984 s each on 16 vCPUs (AMD EPYC, Intel Xeon).", "HSE06 single point in our DFT code, 4 runs (160 atoms): 508 to 634 s each on 16 vCPUs (AMD EPYC)."]}